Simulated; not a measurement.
{"formula": "CoPt3", "space_group": "Pm-3m", "property": "relaxed structure and ground state", "method": {"name": "vdW-DF3-opt2", "program": "VASP 6.6.1", "in_general": "The crystal is relaxed with density functional theory in VASP, a plane-wave PAW code, using vdW-DF3-opt2, a nonlocal van der Waals functional, with spin. DFT starts from a learned potential's guess (PET-MAD or PET-OMat) where that lies near the starting structure, and from the starting structure too where the guess goes far. A few collinear magnetic orders are tried wherever a moment survives, and the relaxation keeps the starting symmetry unless such an order lowers it. All this is at 0 K, for perfectly ordered crystals, without zero-point energy, spin–orbit coupling or a Hubbard U. VASP gives the energies, forces and stresses, and our own optimiser moves the atoms and the cell, with the stress corrected for the finite cutoff.", "caveats": ["This functional's exchange is a GGA's, which makes a magnetic insulator's gap far too narrow, or closes it. In our test rev-vdW-DF2 gave NiCl₂ 1.0 eV, where HSE06 gave 4.2."]}, "notes": ["This functional's exchange is a GGA's, which makes a magnetic insulator's gap far too narrow, or closes it. In our test rev-vdW-DF2 gave NiCl₂ 1.0 eV, where HSE06 gave 4.2."], "caution": "Some of these results are doubtful; see the notes after them.", "values": {"volume_Å3_per_atom": 14.36, "density_g_per_cm3": 18.62, "formation_energy_eV_per_atom": -0.048, "band_gap_eV": 0.0, "magnetic_order": "ferromagnetic", "net_spin_moment_μB_per_formula_unit": 2.84, "largest_atomic_spin_moment_μB": 1.96}, "structure": {"cell": {"a": 3.859}, "sites": [["Co", "1a", 0, 0, 0], ["Pt", "3c", 0, 0.5, 0.5]], "relaxed_in": "vdW-DF3-opt2", "starting_structure": "a measured one from the Crystallography Open Database", "before_relaxation": {"space_group": "Pm-3m", "cell": {"a": 3.831}, "sites": [["Co", "1a", 0, 0, 0], ["Pt", "3c", 0, 0.5, 0.5]]}}, "measured": ["Measured at an unlisted temperature: a = 3.831 Å (Geisler and Martin, Journal of Applied Physics 23, 375, 1952; COD 1524398). The relaxed volume is 2.2% larger."], "notes_on_the_results": {"notes": ["Relaxed CoPt₃: space group Pm-3m, 4 atoms in the primitive cell, 14.36 Å³ per atom, 18.62 g/cm³", "Neighbours: Co has 12 Pt at 2.73 Å [cuboctahedron]. Pt has 4 Co at 2.73 Å and 8 Pt at 2.73 Å [cuboctahedron]. The shortest Co–Co distance is 3.86 Å.", "Formation energy: −0.048 eV per atom, from ferromagnetic hcp Co (space group P6_3/mmc) and fcc Pt (space group Fm-3m).", "Magnetism: ferromagnetic, with a net moment of 2.84 μB per formula unit (μ₀M = 0.577 T). The moments within atomic spheres, whose radii are about 0.4 of each atom's shortest bond and so grow with it, are Co 1.96, Pt 0.32 μB.", "This is the lowest state found from six collinear starts. On the structure relaxed from parallel spins, rougher runs with fewer k-points give the states these energies in meV per Co, by the share of Co–Co pairs that are opposed: 1/3 at 3.86 Å, −22; parallel, 0; all at 3.86 Å, +21; 2/3 at 3.86 Å, +52. With each relaxed and with the full k-points, the best other state lies 11.6 meV per Co higher. The list leaves out the state without moments, which lies at +384.", "The list's differences are far larger than the final runs', so its states probably have other fillings of the orbitals, and those differences aren't couplings of the spins.", "Band gap (vdW-DF3-opt2): none, so it is a metal. The density of states at the Fermi level, averaged over about 0.1 eV, is 1.42 per eV per atom. Its spin polarisation is 39%, in favour of the minority spin."]}, "run_times": {"this_calculation": ["VASP, vdW-DF3-opt2 single point, 11 runs: from 23 s (4 atoms, 500 k-points, light settings) to 22 min (8 atoms, 1,024 k-points, spin-polarised) on 16 vCPUs, summing to 54 min.", "The learned potential PET-OMat, finite-difference Hessian to precondition DFT's relaxation, 4 runs: from 8 s to 10 s (both of those: 4 atoms) on 4 vCPUs (AMD EPYC), summing to 36 s.", "VASP, vdW-DF3-opt2 relaxation, 5 runs (spin-polarised): from 2.7 min (4 atoms, 500 k-points, 5 steps) to 54 min (8 atoms, 1,024 k-points, 5 steps) on 16 vCPUs (AMD EPYC), summing to 1.9 h.", "VASP, vdW-DF3-opt2 single point with band energies (4 atoms, 2,048 k-points, bands at 85 k-points, spin-polarised): 94 s on 16 vCPUs (AMD EPYC).", "Together these used 45 vCPU-hours."]}}